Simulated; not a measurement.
{"formula": "NiPt3", "space_group": "Pnma", "property": "magnetic ground state among collinear orders", "method": {"name": "r²SCAN", "program": "dft", "known_error": "On metals of V to Ni other than oxides and halides in our tests, it told rightly whether a magnet has a net moment or is an antiferromagnet in 82 of 96, made strong magnets' net moments 14% too large on average, and gave moments to 13 of 22 that have no magnetic order. Its competing phases and elements may have used any of our builds. Put on one zero, their energies agreed within 0.13 meV per atom in nine of ten, but about one magnetic run in fifty ended in another state."}, "notes": ["The moments are spins alone, and a site's is that within a sphere whose radius is about 0.4 of its atom's shortest bond.", "A label such as Pt1 counts that element's sites, in the structure's order.", "The values with spin–orbit coupling rest on a further run, with no atom moved and the spins started along c. All the others leave it out.", "Moments that are too large can reverse the polarisation's sign, as they do in iron.", "In our tests r²SCAN made most magnetic metals' net moments too large, a few by over half. A weak moment can be several times too large, and even a large one may not be real."], "caution": "Some of these results are doubtful; see the notes after them.", "structure": {"cell": {"a": 4.74, "b": 8.988, "c": 5.428}, "sites": [["Ni", "4c", 0.0926, 0.25, 0.1147], ["Pt", "4c", 0.082, 0.25, 0.6097], ["Pt", "8d", 0.2461, 0.5029, 0.8714]], "relaxed_in": "r²SCAN", "starting_structure": "a calculated one from the Alexandria database"}, "values": {"magnetic_order": "ferromagnetic", "kind_of_order_is_decided_in_this_method": true, "net_moment_μB_per_formula_unit": 1.95, "magnetisation_T": 0.39, "site_moments_μB": {"Ni": 1.15, "Pt1": 0.37, "Pt2": 0.26}, "spin_polarisation_at_fermi_level_percent": -43, "with_spin_orbit": {"sizes_of_spin_moments_μB": {"Ni": 1.1, "Pt": {"from": 0.22, "to": 0.33}}, "net_spin_moment_μB_per_formula_unit": 1.78}, "without_it_on_the_same_k_points": {"sizes_of_spin_moments_μB": {"Ni": 1.14, "Pt": {"from": 0.24, "to": 0.36}}, "net_spin_moment_μB_per_formula_unit": 1.88}, "list_of_orders": [{"order": "parallel spins", "energy_meV_per_magnetic_atom": 0}, {"order": "spins opposed in none of the Ni–Ni pairs at 2.79 Å, none at 4.61 Å and 1/4 at 4.74 Å", "energy_meV_per_magnetic_atom": 26}, {"order": "spins opposed in none of the Ni–Ni pairs at 2.79 Å, all at 4.61 Å and 1/4 at 4.74 Å", "energy_meV_per_magnetic_atom": 38}, {"order": "spins opposed in all of the Ni–Ni pairs at 2.79 Å, none at 4.61 Å and 1/4 at 4.74 Å", "energy_meV_per_magnetic_atom": 47}]}, "ground_state": {"method": "r²SCAN", "program": "dft", "energy_above_hull_meV_per_atom": 56}, "notes_on_the_results": {"notes": ["By their coarse meshes of k-points, the list's energies can be several meV off.", "The polarisation is averaged over about 0.1 eV, and is negative since it favours the minority spin.", "Another structure of this formula, one built by analogy with a form of CoPt₃, in space group R-3m, lies 53 meV per atom below the crystal.", "This is the lowest state found from 16 collinear starts. The list's distances and energies, per Ni, are from rougher runs with fewer k-points, on the structure relaxed from parallel spins. With the two compared states relaxed and with the full k-points, the best other state lies 28 meV per Ni higher. The list leaves out further states, from +50 up."]}}